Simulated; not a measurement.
{"formula": "PbZrO3", "space_group": "Amm2", "property": "Seebeck coefficient against doping and temperature", "of": {"carriers": "electrons"}, "method": {"name": "Boltzmann equation at a constant relaxation time, on r²SCAN's bands with spin–orbit coupling", "program": "The DFT code and BoltzTraP2 26.3.1"}, "notes": ["BoltzTraP2 interpolated the bands from 308 k-points that symmetry leaves distinct, and misses further points near the edges by about 1 meV.", "Each mass is that of one parabolic band with as many electrons and the same conductivity or Seebeck coefficient.", "The values without an axis are for grains of all orientations side by side.", "While one sign of carrier conducts, the coefficient depends on how the relaxation time changes with energy, and not on its length. The second set of values has scattering in proportion to the density of states, which in doped crystals missed measurements by more, nearly always falling short, and sometimes had the wrong sign.", "The highest power factor is sought among the dopings of 10¹⁷ to 10²¹ per cm³ that give the coefficient the carriers' own sign, and leave the Fermi level within 0.5 eV of the gap.", "Doping only moves the Fermi level in the static crystal's bands, which is crude at 10²¹ per cm³. Phonon drag and polarons are left out, and whether the crystal can be so doped or so heated isn't calculated.", "The remaining notes are on the crystal's structure and ground state.", "A real form can lie above another if it is made at high pressure or temperature. DFT can also misrank two forms, as r²SCAN puts rutile above anatase, and hcp Co above bcc.", "The gap in r²SCAN is typically 20 to 30% too narrow, by our tests.", "With spin–orbit coupling a gap in r²SCAN is usually too narrow, so it needn't be nearer the real one than the gap without."], "caution": "Some of these results are doubtful; see the notes after them.", "structure": {"cell": {"a": 4.134, "b": 5.894, "c": 6.024}, "sites": [["Pb", "2a", 0, 0, 0], ["Zr", "2b", 0.5, 0, 0.4408], ["O", "2a", 0, 0, 0.389], ["O", "4e", 0.5, 0.2342, 0.1516]], "relaxed_in": "r²SCAN", "starting_structure": "a calculated one from the Materials Project"}, "values": {"net_doping_per_cm3": [1e+18, 1e+19, 1e+20, 1e+21], "seebeck_coefficient_microvolt_per_K": {"300 K": [-443, -248, -88, -22], "600 K": [-532, -335, -153, -47], "900 K": [-586, -389, -201, -72]}, "seebeck_coefficient_with_scattering_by_density_of_states_microvolt_per_K": {"300 K": [-401, -207, -57, 0], "600 K": [-482, -285, -108, -2], "900 K": [-530, -333, -146, -9]}, "seebeck_coefficient_by_axis_microvolt_per_K": {"a": {"300 K": [-446, -251, -89, -22], "600 K": [-533, -336, -153, -48], "900 K": [-587, -390, -201, -75]}, "b": {"300 K": [-439, -245, -87, -24], "600 K": [-530, -333, -153, -49], "900 K": [-586, -389, -202, -76]}, "c": {"300 K": [-445, -250, -88, -21], "600 K": [-532, -336, -153, -43], "900 K": [-586, -388, -200, -66]}}, "conductivity_over_relaxation_time_1e18_per_ohm_m_s": {"300 K": [0.065, 0.65, 6.4, 47], "600 K": [0.063, 0.63, 6.1, 46], "900 K": [0.06, 0.6, 5.8, 44]}, "conductivity_over_relaxation_time_by_axis_1e18_per_ohm_m_s": {"a": {"300 K": [0.053, 0.53, 5.3, 38], "600 K": [0.052, 0.52, 5.1, 38], "900 K": [0.05, 0.5, 4.8, 37]}, "b": {"300 K": [0.075, 0.75, 7.1, 54], "600 K": [0.071, 0.71, 6.8, 53], "900 K": [0.067, 0.67, 6.5, 51]}, "c": {"300 K": [0.067, 0.67, 6.6, 48], "600 K": [0.066, 0.65, 6.4, 47], "900 K": [0.062, 0.62, 6.0, 44]}}, "fermi_level_above_the_conduction_band_bottom_eV": {"300 K": [-0.07, -0.01, 0.1, 0.45], "600 K": [-0.19, -0.07, 0.08, 0.44], "900 K": [-0.34, -0.16, 0.05, 0.42]}, "conductivity_mass_in_electron_masses": {"300 K": [0.43, 0.43, 0.44, 0.6], "600 K": [0.45, 0.45, 0.46, 0.62], "900 K": [0.47, 0.47, 0.49, 0.64]}, "seebeck_mass_in_electron_masses": {"300 K": [0.68, 0.67, 0.67, 0.75], "600 K": [0.67, 0.67, 0.68, 0.79], "900 K": [0.68, 0.69, 0.69, 0.83]}, "highest_power_factor_over_relaxation_time_1e10_W_per_m_K2_s": {"300 K": 5.3, "600 K": 14, "900 K": 26}, "doping_at_that_power_factor_per_cm3": {"300 K": 4e+19, "600 K": 1e+20, "900 K": 3e+20}, "seebeck_coefficient_at_that_power_factor_microvolt_per_K": {"300 K": -135, "600 K": -135, "900 K": -137}, "gap_of_these_bands_eV": 2.84}, "ground_state": {"method": "r²SCAN", "program": "dft", "energy_above_hull_meV_per_atom": 41, "magnetic_order": "none"}, "notes_on_the_results": {"notes": ["The bands have a gap of 2.84 eV, against a gap of 3.12 eV without spin–orbit coupling.", "Within 0.3 eV of their bottom, the conduction bands have minima at the zone-boundary point k = (0, 0.5, 0.5) (2 valleys). Here k is in the reciprocal axes of the conventional cell. Valleys with a barrier of under 15 meV between them count as one.", "The remaining notes are on the crystal's structure and ground state.", "Another structure of this formula, a measured one (COD 2003071) in space group Pbam, lies 8 meV per atom below the crystal."], "on_the_method": {"known_error": "In our only tests with gaps over 1 eV in r²SCAN, on three oxides and TiCoSb, whose gaps reach 2.2 eV, it fell short of all 14 measured coefficients, typically by a third."}}, "run_times": {"this_property": ["r²SCAN+SOC single point with band energies, 3 runs (5 atoms, 128 k-points): from 8 s (bands at 96 k-points) to 9 s (bands at 104 k-points) on 16 vCPUs (AMD EPYC), summing to 26 s.", "BoltzTraP2, band interpolation and Boltzmann transport (5 atoms, 8 bands, 308 irreducible k-points): 9 s on 4 vCPUs (AMD EPYC).", "BoltzTraP2, band interpolation and search for valleys (5 atoms, 8 bands, 308 irreducible k-points): 5 s on 4 vCPUs (AMD EPYC).", "Together these used 7.9 vCPU-minutes."]}}